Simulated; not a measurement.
{"formula": "Sr2MgZn7", "space_group": "P-4m2", "property": "orbital make-up of the electronic states", "method": {"name": "r²SCAN, with Löwdin's projections of the states", "program": "our DFT code", "known_error": "In our tests on 61 crystals, our DFT code and VASP agreed within 0.05 eV on a centre and 1 point on a share nine times in ten, but another choice of orbitals often changes a share by 10 to 60% of itself, and typically moves a centre by 0.1 eV, or by 0.3 for an early metal's d and 0.7 for a metal's p."}, "notes": ["Our DFT code projects the states on free atoms' orbitals, made orthogonal by Löwdin's method, and our own script averages over energy, so counts and shares are approximate.", "A shell's centre is the mean energy of the middle 80% of its filled states, over all its element's atoms, and its marks are the means around their 10% and 90% points. Its count includes its share of the bonds, so a formally empty shell has one too.", "In our tests against measurement (in arXiv:1505.05245 and arXiv:2007.11150), r²SCAN put the d states of Zn and Cd 1.6 to 3.2 eV too high.", "Energies are from the Fermi level, and states are counted down to −17 eV. A shell may have gaps between its marks, so its centre is a mean and needn't be a level. Weight in a distant band can pull a mark far out, and the centre too.", "Densities of states are of both spins, and are converged to about 5%, except beside narrow peaks and in dips. Those at the Fermi level are averaged over about 0.1 eV, so beside a steep edge they take in its tail.", "The empty d shell of Sr is projected on for the shares, and not for the counts.", "The d shell of Sr is wide enough to take in part of the neighbours' states, so its weight at the Fermi level can be too high."], "caution": "Some of these results are doubtful; see the notes after them.", "values": {"filled_shells": {"Zn 3d": {"electrons_per_atom": 10.0, "centre_eV": -7.37, "lower_mark_eV": -7.8, "upper_mark_eV": -6.9}}, "states_at_the_fermi_level_per_eV_per_atom": 0.51, "mean_states_per_eV_per_atom_in_ranges_from_the_fermi_level": {"−1.5 to 0 eV": 0.42, "−0.3 to 0 eV": 0.53, "0 to 0.3 eV": 0.5, "0 to 1.5 eV": 0.39}, "shares_at_the_fermi_level_percent": {"Sr 4d": 38, "Zn 3d": 1, "the rest": 61}, "states_at_the_fermi_level_per_eV_per_atom_of_its_element": {"Sr 4d": 0.96, "Zn 3d": 0.007}}, "structure": {"cell": {"a": 4.341, "c": 11.098}, "sites": [["Sr", "2g", 0, 0.5, 0.2626], ["Mg", "1a", 0, 0, 0], ["Zn", "1b", 0.5, 0.5, 0], ["Zn", "1c", 0.5, 0.5, 0.5], ["Zn", "1d", 0, 0, 0.5], ["Zn", "2g", 0, 0.5, 0.6224], ["Zn", "2g", 0, 0.5, 0.8538]], "relaxed_in": "r²SCAN", "starting_structure": "a calculated one from the Alexandria database"}, "ground_state": {"method": "r²SCAN", "program": "our DFT code", "energy_above_hull_meV_per_atom": 21, "magnetic_order": "none"}, "notes_on_the_results": {"notes": ["Within 1.5 eV of the Fermi level the density of states, per eV and atom and averaged over about 0.1 eV, is highest (0.56) at −0.35 eV. It stays above half of that from −1.93 to +1.48 eV, which reaches beyond those 1.5 eV. Within 1.5 eV of the Fermi level it is lowest (0.27) at the upper end of that range.", "The rest of the states lies in shells that aren't named, such as most elements' outer s, or in no orbital, as between the atoms. At the Fermi level it is so large that the named shells are a poor description. Most metals' empty p shells aren't projected on, so their neighbours' counts and shares take in part of that weight."]}, "run_times": {"this_property": ["Our DFT code, r²SCAN single point with density of states, 2 runs (10 atoms, 256 k-points, 1,350-point k-mesh for the density of states): 32 to 34 s each on 16 vCPUs (AMD EPYC).", "Of these, the runs added for the analysis of the shells (methods run: r²SCAN) used 8.5 vCPU-minutes.", "Of these, the runs added for the analysis of the Fermi level (methods run: r²SCAN) used 9.1 vCPU-minutes.", "A calculation may also rest on runs that weren't added for it."]}}